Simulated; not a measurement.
{"formula": "KCuFeSe2", "space_group": "I-4m2", "property": "effective masses", "method": {"name": "r²SCAN without spin–orbit coupling or phonons, as the bare bands' conductivity masses, averaged over each edge's carriers at 300 K", "program": "The DFT code and BoltzTraP2 26.3.1", "known_error": "We have no test on magnets or on bands as narrow as its holes', whose masses depend strongly on the functional, and whose real carriers often hop as small polarons."}, "notes": ["A carrier's mass is the harmonic mean over directions.", "The distance to the next band is the least at one k-point, among the states within 0.1 eV of the edge.", "The masses are averaged over magnetic domains.", "The moments are held in their order, which a real crystal may have lost at 300 K. Another order, even of nearly the same energy, can halve or double a heavy mass.", "The remaining notes are on the crystal's structure and ground state.", "r²SCAN's large moments can open a gap in a chalcogenide or pnictide of Fe, Co or Ni that is really a metal, as FeSe is, though a real gap may also be over twice as wide.", "r²SCAN can choose the wrong magnetic order, or give one to a crystal that really has none."], "caution": "Some of these results are doubtful; see the notes after them.", "structure": {"cell": {"a": 4.023, "c": 13.749}, "sites": [["K", "2a", 0, 0, 0], ["Cu", "2c", 0, 0.5, 0.25], ["Fe", "2d", 0, 0.5, 0.75], ["Se", "4e", 0, 0, 0.3556]], "relaxed_in": "r²SCAN", "starting_structure": "a calculated one from the Materials Project"}, "values": {"electron_mass_mₑ": 1.3, "electron_masses_by_direction_mₑ": {"in the ab plane": 1.2, "along c": 1.4}, "electron_density_of_states_mass_mₑ": 1.2, "effective_density_of_conduction_states_at_300_K_per_cm3": 3.2e+19, "distance_to_the_next_conduction_band_of_its_spin_eV": 0.15, "hole_mass_mₑ": 4.9, "hole_masses_by_direction_mₑ": {"in the ab plane": 4.2, "along c": 7.4}, "hole_density_of_states_mass_mₑ": 4.6, "effective_density_of_valence_states_at_300_K_per_cm3": 2.5e+20, "distance_to_the_next_valence_band_of_its_spin_eV": 0.77}, "ground_state": {"method": "r²SCAN", "program": "dft", "energy_above_hull_meV_per_atom": 54, "magnetic_order": "antiferromagnetic", "kind_of_order_is_decided_in_this_method": false}, "notes_on_the_results": {"notes": ["The gap of these bands, 0.38 eV, is well under HSE06's, 2.18, but HSE06 can overstate the gaps of such compounds, so either may be the nearer.", "The real crystal may be a metal, without these band edges.", "The magnetic cell is twice as large as the crystal's primitive cell. That folds the bands, so the next band can be the same one, brought from another wavevector.", "The remaining notes are on the crystal's structure and ground state.", "The magnetic order is undecided, since the states that were compared may fill their orbitals differently.", "In its magnetic order, a distortion strains the crystal by up to 0.7%, which is averaged out in the structure that is given."]}, "run_times": {"this_property": ["r²SCAN single point with band energies, 5 runs (10 atoms, 200 k-points, spin-polarised): from 36 s (bands at 35 k-points) to 1.8 min (bands at 320 k-points) on 16 vCPUs (Intel Xeon), summing to 5.8 min.", "BoltzTraP2, band interpolation and Boltzmann transport (10 atoms, 6 bands, 333 irreducible k-points): 5 s on 4 vCPUs (AMD EPYC).", "Together these used 93 vCPU-minutes."]}}